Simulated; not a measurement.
{"formula": "MnRhPtIn", "space_group": "I-4m2", "property": "relaxed structure and formation energy", "method": {"name": "r²SCAN", "program": "our DFT code", "known_error": "On magnetic metals in our tests, it missed measured formation enthalpies by 0.08 eV per atom and volumes by 2% on average. Its competing phases and elements may have used any of our builds. Put on one zero, their energies agreed within 0.13 meV per atom in nine of ten, but about one magnetic run in fifty ended in another state."}, "notes": ["A learned potential took the relaxation's first steps, and DFT finished it. No distortion of lower symmetry was looked for, except any that an order of spins or orbitals brings, so the crystal may be unstable against one.", "The values with spin–orbit coupling rest on a further run, with no atom moved and the spins started along c. All the others leave it out. In our tests on six compounds, our DFT code and VASP differed by 0.01 eV per atom on average in the coupling's effect on the formation energy.", "The hull is built from a list of measured and predicted phases of these elements, in the same method. Most of those were relaxed by a learned potential and then loosely by DFT, which in a few left the potential's cell as it was.", "In our tests the cohesive energies of 22 transition metals missed by 0.4 eV per atom on average, and a compound carries its elements' errors in proportion.", "The states at the Fermi level are averaged over about 0.1 eV.", "Our list of phases has no other structure of this formula, so none was compared.", "r²SCAN can give a metal moments that are too large, or that the real one lacks, and can choose the wrong order."], "caution": "Some of these results are doubtful; see the notes after them.", "structure": {"cell": {"a": 4.217, "c": 7.055}, "sites": [["Mn", "2a", 0, 0, 0], ["Rh", "2c", 0, 0.5, 0.25], ["Pt", "2d", 0, 0.5, 0.75], ["In", "2b", 0, 0, 0.5]], "relaxed_in": "r²SCAN", "before_relaxation": {"source": "a calculated one from the Alexandria database", "space_group": "F-43m", "cell": {"a": 6.357}, "sites": [["Mn", "4a", 0, 0, 0], ["Rh", "4c", 0.25, 0.25, 0.25], ["Pt", "4d", 0.75, 0.75, 0.75], ["In", "4b", 0.5, 0.5, 0.5]]}}, "values": {"formation_energy_eV_per_atom": -0.602, "energy_above_hull_meV_per_atom": 35, "cohesive_energy_eV_per_atom": 4.79, "band_gap_eV": 0.0, "states_at_fermi_level_per_eV_per_atom": 0.17, "unenhanced_sommerfeld_coefficient_mJ_per_K2_per_mol_of_atoms": 0.4, "density_g_per_cm3": 12.38, "volume_Å3_per_atom": 15.68, "magnetic_order": "antiferromagnetic", "kind_of_order_is_decided_in_this_method": true, "net_moment_μB_per_formula_unit": 0.0, "formation_energy_with_spin_orbit_eV_per_atom": -0.587, "band_gap_with_spin_orbit_eV": 0.0, "states_at_fermi_level_with_spin_orbit_per_eV_per_atom": 0.17, "dimensions_of_bonding": 3, "is_polar": false, "nearest_neighbours_Å": {"Mn–Pt": 2.75, "Mn–Rh": 2.75, "Rh–In": 2.75}, "neighbours": {"Mn": "4 Rh at 2.75 Å, 4 Pt at 2.75 Å and 4 In at 2.98 Å [cuboctahedron]", "Rh": "4 Mn at 2.75 Å, 4 In at 2.75 Å and 4 Pt at 2.98 Å [cuboctahedron]", "Pt": "4 Mn at 2.75 Å, 4 In at 2.75 Å and 4 Rh at 2.98 Å [cuboctahedron]", "In": "4 Rh at 2.75 Å, 4 Pt at 2.75 Å and 4 Mn at 2.98 Å [cuboctahedron]"}, "lowest_mixture_of_other_formulas": [{"formula": "RhIn", "space_group": "Pm-3m", "share_of_atoms": 0.5, "formation_energy_eV_per_atom": -0.515, "structure_is_from": "the Materials Project"}, {"formula": "MnPt", "space_group": "P4/mmm", "share_of_atoms": 0.5, "formation_energy_eV_per_atom": -0.76, "structure_is_from": "the Materials Project"}], "energy_above_that_mixture_meV_per_atom": 35}, "notes_on_the_results": {"notes": ["The crystal's relaxation began in space group F-43m with 4 atoms in the primitive cell, and didn't keep that symmetry.", "The formation energy is relative to antiferromagnetic δ-Mn (lower in r²SCAN than its usual form), fcc Rh, fcc Pt and tetragonal In.", "Against the structure on which the magnetic orders were first compared, the lowest one's relaxation strains the crystal by up to 11.0%.", "Its electrons could fill whole bands, but these overlap the next by at least 1.62 eV."]}, "run_times": {"relaxation_and_ground_state": ["The learned potential PET-OMat, first guess at the structure, which DFT may not use (4 atoms): 8 s on 4 vCPUs (AMD EPYC).", "Our DFT code, r²SCAN single point, 9 runs (spin-polarised): from 6 s (4 atoms, 5×5×5 k-mesh) to 40 s (8 atoms, 720 k-points) on 4 vCPUs (AMD EPYC), summing to 2.7 min.", "Our DFT code, r²SCAN single point, 2 runs (16 atoms, 256 k-points, spin-polarised, light settings): 10 to 24 s each on 16 vCPUs (AMD EPYC).", "Our DFT code, r²SCAN relaxation (4 atoms, 9×9×9 k-mesh, spin-polarised, 4 steps): 14 s on 4 vCPUs (AMD EPYC).", "Our DFT code, r²SCAN relaxation, 6 runs (spin-polarised): from 8 s (4 atoms, 15×15×15 k-mesh, 4 steps) to 32 s (8 atoms, 720 k-points, 5 steps) on 16 vCPUs, summing to 1.7 min.", "Our DFT code, r²SCAN single point with band energies (8 atoms, 720 k-points, bands at 179 k-points, spin-polarised): 27 s on 16 vCPUs (Intel Xeon).", "Our DFT code, r²SCAN single point with density of states (8 atoms, 144 k-points, 1,152-point k-mesh for the density of states, spin-polarised): 15 s on 16 vCPUs (AMD EPYC).", "Our DFT code, r²SCAN+SOC single point with density of states (8 atoms, 144 k-points, 1,152-point k-mesh for the density of states): 21 s on 16 vCPUs (AMD EPYC).", "Together these used 66 vCPU-minutes."]}}